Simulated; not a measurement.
{"formula": "Sr5Sn2", "space_group": "C2/c", "property": "electric field gradients and quadrupole couplings", "method": {"name": "r²SCAN", "program": "dft", "known_error": "In our tests on 74 crystals, 83 quadrupole couplings of various elements lay typically 10% from the measured ones, and within 25% four times in five, though small ones can be far off."}, "notes": ["The gradients are for atoms at rest. Vzz is the tensor's principal value of largest size. A coupling is the size of eQVzz/h, for the isotope's tabulated quadrupole moment Q (Stone, IAEA, INDC(NDS)-0833, 2021). A site's number counts its element's sites in the structure's order.", "Spin–orbit coupling is left out, which can move the gradients at and beside Sn. In our tests it moved some heavy elements' by next to nothing, and Bi's in Bi₂Se₃ by over half."], "caution": "Some of these results are doubtful; see the notes after them.", "values": {"sites": {"Sr1": {"Vzz_1e21_V_per_m2": -4.85, "asymmetry": 0.12, "Vzz_axis": "at 24° to its shortest bond (to Sn)", "isotope": "87Sr", "quadrupole_coupling_size_MHz": 35.7, "highest_NQR_line_MHz": 5.95}, "Sr2": {"Vzz_1e21_V_per_m2": -4.82, "asymmetry": 1.0, "isotope": "87Sr", "quadrupole_coupling_size_MHz": 35.6, "highest_NQR_line_MHz": 5.42}, "Sr3": {"Vzz_1e21_V_per_m2": -3.16, "asymmetry": 0.49, "Vzz_axis": "towards a neighbouring Sn", "isotope": "87Sr", "quadrupole_coupling_size_MHz": 23.3, "highest_NQR_line_MHz": 3.81}, "Sn": {"Vzz_1e21_V_per_m2": 4.67, "asymmetry": 0.26}}}, "structure": {"cell": {"a": 18.162, "b": 7.71, "c": 8.508, "beta": 95.51}, "sites": [["Sr", "4e", 0, 0.0603, 0.25], ["Sr", "8f", 0.0893, 0.3656, 0.9297], ["Sr", "8f", 0.2238, 0.0532, 0.3112], ["Sn", "8f", 0.1062, 0.2257, 0.5591]], "relaxed_in": "r²SCAN", "starting_structure": "a calculated one from the Alexandria database"}, "ground_state": {"method": "r²SCAN", "program": "dft", "energy_above_hull_meV_per_atom": 54, "magnetic_order": "none"}, "notes_on_the_results": {"notes": ["At Sn, a coarser mesh of k-points may change the gradient by up to a quarter, or by 0.04 × 10²¹ V/m² where it is small.", "Where the asymmetry is near 1, Vzz's sign and axis say little."]}, "run_times": {"this_property": ["r²SCAN single point with electric field gradients, 2 runs (14 atoms): 14 s (162 k-points) and 33 s (360 k-points) on 16 vCPUs."]}}